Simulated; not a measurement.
{"formula": "MnFe2Ni", "space_group": "I4/mmm", "property": "magnetic ground state among collinear orders", "method": {"name": "r²SCAN", "program": "dft", "known_error": "On metals of V to Ni other than oxides and halides in our tests, it told rightly whether a magnet has a net moment or is an antiferromagnet in 82 of 96, made strong magnets' net moments 14% too large on average, and gave moments to 13 of 22 that have no magnetic order. Its competing phases and elements may have used any of our builds. Put on one zero, their energies agreed within 0.13 meV per atom in nine of ten, but about one magnetic run in fifty ended in another state."}, "notes": ["The moments are spins alone, and a site's is that within a sphere whose radius is about 0.4 of its atom's shortest bond.", "Moments that are too large can reverse the polarisation's sign, as they do in iron.", "r²SCAN puts the magnetic metals Cr, Fe and Co too low in energy beside many of their compounds, so one that has been made can seem unstable, most of all where that element is among its competing phases.", "In our tests r²SCAN made most magnetic metals' net moments too large, a few by over half. A weak moment can be several times too large, and even a large one may not be real."], "caution": "Some of these results are doubtful; see the notes after them.", "structure": {"cell": {"a": 3.52, "c": 7.584}, "sites": [["Mn", "2a", 0, 0, 0], ["Fe", "4d", 0, 0.5, 0.25], ["Ni", "2b", 0, 0, 0.5]], "relaxed_in": "r²SCAN", "starting_structure": "a calculated one from the Alexandria database"}, "values": {"magnetic_order": "ferrimagnetic", "kind_of_order_is_decided_in_this_method": true, "net_moment_μB_per_formula_unit": 2.08, "magnetisation_T": 0.52, "site_moments_μB": {"Mn": -3.44, "Fe": 2.72, "Ni": 0.35}, "spin_polarisation_at_fermi_level_percent": -53, "list_of_orders": [{"order": "the ground state's order (spins opposed in none of the Fe–Fe pairs at 2.49 Å, all of the Fe–Mn pairs at 2.59 Å and none of the Fe–Fe pairs at 3.79 Å)", "energy_meV_per_magnetic_atom": -45}, {"order": "parallel spins", "energy_meV_per_magnetic_atom": 0}, {"order": "spins opposed in none of the Fe–Fe pairs at 2.49 Å, half of the Fe–Mn pairs at 2.59 Å and all of the Fe–Fe pairs at 3.79 Å", "energy_meV_per_magnetic_atom": 12.3}, {"order": "spins opposed in all of the Fe–Fe pairs at 2.49 Å, half of the Fe–Mn pairs at 2.59 Å and all of the Fe–Fe pairs at 3.79 Å", "energy_meV_per_magnetic_atom": 212}]}, "ground_state": {"method": "r²SCAN", "program": "dft", "energy_above_hull_meV_per_atom": 146}, "notes_on_the_results": {"notes": ["By their coarse meshes of k-points, the list's energies can be several meV off.", "The polarisation is averaged over about 0.1 eV, and is negative since it favours the minority spin.", "Spins are parallel out to 2.49 Å, and opposed in all of the Fe–Mn pairs at 2.59 Å and in none of the Fe–Fe pairs at 3.52 Å.", "This is the lowest state found from 16 collinear starts. The list's distances and energies, per Mn or Fe atom, are from rougher runs with fewer k-points, on one structure close to the final one. With the two compared states relaxed and with the full k-points, this state lies 20 meV per Mn or Fe atom below parallel spins. The list leaves out further states, from +226 up."]}}